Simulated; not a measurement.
{"formula": "LaRh2Al5", "space_group": "Immm", "property": "optical response and colour of a metal", "method": {"name": "r²SCAN", "program": "dft", "known_error": "In our tests on 21 metals, its reflectance near 633 nm missed the measured one by 4 percentage points in the median, but by 19 to 28 in copper, TiN and AuAl₂, and in an earlier test by 38 in VN."}, "notes": ["The spectrum is that of independent particles, without local fields or spin–orbit coupling. The free electrons' damping isn't calculated, but taken as 0.1 eV. The transitions between bands are smeared by 0.1 eV, and their lifetimes, which would smooth peaks and dips, are left out.", "A reflectance is a flat surface's at normal incidence, and the colour is that of its mirror reflection in daylight. They and ε are means over polarisations. The film is free-standing and has that mean ε, and the sunlight is AM1.5G. The sphere is far smaller than the wavelength, and a value for a range is a mean over photon energy.", "r²SCAN misplaces the f levels of La, so the transitions from or to them are unreliable.", "The lowest plasmon is taken as the first energy at which ε₁ rises through zero with an ε₂ under 2, or under 5 if that zero is sharp. The strongest peak of energy loss can lie far higher. Over 8 eV ε₁ often grazes zero, so the plasmon can be many eV wide, and another zero could have counted. Its energy hasn't been tested against measurement."], "values": {"unscreened_plasma_energy_of_free_electrons_eV": 4.89, "least_unscreened_plasma_energy_over_polarisations_eV": 3.73, "polarisation_of_plasmon_and_onset": "along a", "lowest_plasmon_eV": 14.91, "interband_onset_eV": null, "reflectance_percent": {"450 nm": 48, "550 nm": 54, "633 nm": 54, "650 nm": 55}, "permittivity_at_633_nm": {"ε1": -3.6, "ε2": 15}, "interband_ε2": {"0.5 eV": 52, "0.75 eV": 40, "1 eV": 37, "1.25 eV": 29, "1.5 eV": 20, "2 eV": 15, "3 eV": 10, "5 eV": 7.9}, "plasmonic_quality_−ε1/ε2_at_633_nm": 0.24, "colour_CIELAB": {"L*": 78, "a*": -1, "b*": 5, "C*": 5}, "sunlight_absorbed_by_an_opaque_piece_percent": 39, "daylight_through_a_10_nm_film_percent": 30, "width_of_hyperbolic_range_eV": 0.0, "absorption_of_a_small_sphere_in_water_um2_per_um3": {"400 to 700 nm": 21, "700 to 1350 nm": 5.5}, "mean_interband_ε2_from_800_to_2500_nm": 35}, "structure": {"cell": {"a": 4.097, "b": 7.223, "c": 9.879}, "sites": [["La", "2a", 0, 0, 0], ["Rh", "4j", 0.5, 0, 0.2618], ["Al", "2d", 0.5, 0, 0.5], ["Al", "8l", 0, 0.188, 0.3418]], "relaxed_in": "r²SCAN", "starting_structure": "a calculated one from the Alexandria database"}, "ground_state": {"method": "r²SCAN", "program": "dft", "energy_above_hull_meV_per_atom": 40, "magnetic_order": "none"}, "notes_on_the_results": {"notes": ["The free electrons' plasma energy is 4.89 eV (5.5 along a, 3.7 along b and 5.3 along c). The plasmon is given for light polarised along a, where the crystal conducts best. That polarisation's ε₁ first rises through zero at 2.91 eV, but with an ε₂ of 10 that is too damped to count as a plasmon. The lowest zero that is sharp, or has little loss, is the plasmon at 14.91 eV.", "For light polarised along a, the ε₂ of the transitions between bands is already over 1 at 0.3 eV, the lowest energy that is looked at, so no onset is given. A clear window, in which it stays under 1 just above the plasmon, is looked for only where the plasmon lies under 5 eV.", "At 633 nm, depending on the polarisation, it reflects 53% along a, 56% along b and 53% along c, a contrast of 3 points.", "The absorption of a small sphere of it in water has no strong, clear peak between 0.5 and 5 eV, but rises to 65 μm² per μm³ by 5 eV. The sphere's plasmon needs ε₁ near −3.5 and a small ε₂.", "From 3.29 eV to 4.70 eV, ε₁ is negative for one polarisation and positive for another, and that is the widest of several such stretches. But to count as hyperbolic it has to be larger in size than ε₂ in both, and no such range is 0.05 eV wide. Within that stretch it comes nearest at 4.07 eV, where ε is −0.70 + 8.4i along a, −1.8 + 11i along b and 1.5 + 9.1i along c."]}, "run_times": {"this_property": ["r²SCAN single point with independent-particle optics (8 atoms, 432 k-points, 216-point k-mesh for the optics, 98 bands, k·p interpolation between the k-points): 71 s on 4 vCPUs (AMD EPYC)."]}}